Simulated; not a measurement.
{"formula": "U2PtAl3", "space_group": "P6_3/mmc", "property": "electric field gradients and quadrupole couplings", "method": {"name": "r²SCAN", "program": "dft", "known_error": "These runs use the DFT code's usual PAW data, as the ground state did."}, "notes": ["The gradients are for atoms at rest. Vzz is the tensor's principal value of largest size. A coupling is the size of eQVzz/h, for the isotope's tabulated quadrupole moment Q (Stone, IAEA, INDC(NDS)-0833, 2021).", "Spin–orbit coupling is left out, which can move the gradients at and beside U and Pt. In our tests it moved some heavy elements' by next to nothing, and Bi's in Bi₂Se₃ by over half.", "We haven't compared a gradient at Pt with measurement, so the known error doesn't cover it.", "The gradients are those of the magnetic state, whose order, uneven filling of the orbitals or slight distortion can give a site a gradient or an asymmetry that the structure's symmetry forbids. Where it makes a site's atoms differ, the largest is given. An NQR line leaves out the hyperfine field of that order, which would split it.", "The remaining notes are on the crystal's structure and ground state.", "A partly filled 5f shell has several states in r²SCAN, and a calculation can end in one that is up to 0.1 eV per atom above the lowest, with another gap and another ranking of the magnetic orders. In our tests, r²SCAN's volumes for metals with moments on uranium ran from 4% too small to 7% too large.", "DFT can miss strong correlation in the 5f bands of uranium, so the real states at the Fermi level may be quite different.", "r²SCAN can give a metal moments that are too large, or that the real one lacks, and can choose the wrong order."], "caution": "Some of these results are doubtful; see the notes after them.", "structure": {"cell": {"a": 5.611, "c": 8.204}, "sites": [["U", "4f", "1/3", "2/3", 0.0929], ["Pt", "2a", 0, 0, 0], ["Al", "6h", 0.8331, 0.6662, 0.25]], "relaxed_in": "r²SCAN", "starting_structure": "a calculated one from the Open Quantum Materials Database"}, "values": {"sites": {"U": {"Vzz_1e21_V_per_m2": null}, "Pt": {"Vzz_1e21_V_per_m2": 3.82, "asymmetry": 0.0, "Vzz_axis": "along c"}, "Al": {"Vzz_1e21_V_per_m2": 1.87, "asymmetry": 0.19, "isotope": "27Al", "quadrupole_coupling_size_MHz": 6.62, "highest_NQR_line_MHz": 1.97}}}, "ground_state": {"method": "r²SCAN", "program": "dft", "energy_above_hull_meV_per_atom": 0, "magnetic_order": "ferromagnetic"}, "notes_on_the_results": {"notes": ["In 10²¹ V/m², Vzz comes out as +59.6 (asymmetry 0.00) at U. That isn't given as a value, since the f shell may be partly filled, and this calculation can't be relied on for which of its orbitals are filled.", "By Löwdin's projections in the DFT code, Pt's d orbitals hold 8.90 electrons, and dxy + dx²−y² − (dxz + dyz)/2 − dz² is −0.05, with z along the axis of Vzz. These counts move charge from anions to cations, so they compare only between sites with like neighbours, and to about 0.03 electron. A positive imbalance makes Vzz more positive, but uneven p orbitals, which aren't counted, often outweigh it.", "The gradient at Pt is what is left of large parts that cancel.", "At Al, a coarser mesh of k-points may change the gradient by up to a quarter, or by 0.04 × 10²¹ V/m² where it is small.", "The remaining notes are on the crystal's structure and ground state.", "The ground state's moments on uranium are the spins alone, without the orbital moments that spin–orbit coupling brings. The real moments on uranium, and their order, may be quite different, and in many such metals they vanish.", "Spin–orbit coupling takes the ground state's density of states at the Fermi level from 0.90 to 1.13 per eV per atom. So large a change may come from a sharp peak, and is then unreliable."]}, "run_times": {"this_property": ["r²SCAN single point with electric field gradients (12 atoms, 1,152 k-points, spin-polarised): 2.9 min on 4 vCPUs (Intel Xeon).", "r²SCAN single point with electric field gradients on a coarser k-mesh as a check (12 atoms, 486 k-points, spin-polarised): 2.1 min on 4 vCPUs (Intel Xeon).", "r²SCAN single point (12 atoms, 600 k-points, spin-polarised): 73 s on 16 vCPUs (Intel Xeon).", "Together these used 40 vCPU-minutes."]}}